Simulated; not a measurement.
{"formula": "Bi25GaO39", "space_group": "P1", "property": "point defect", "of": {"defect": "N on O's site", "site": ["O", "1a", 0.3195, 0.5284, 0.4202]}, "method": {"name": "HSE06 supercell at one k-point, with the atoms held where r²SCAN left them after a search in PBEsol, and corrected for its size", "program": "VASP 6.6.1, with our DFT code for the band gap and the permittivities, and pydefect 0.10.1 for the correction"}, "notes": ["Charges from +1 to −1 were calculated, in a supercell of 130 atoms whose images lie 10.2 Å apart. There, at one mean-value k-point, away from Γ, VASP relaxed eleven defect structures with PBEsol, and then, with r²SCAN, the best at each charge that the defect held. A relaxation stops, often at its first step in the second functional, once it is predicted to gain under 4 meV more in the first or 8 meV in the second, and that gain is counted. One that runs out of steps may have up to 50 meV left. The size correction (after Kumagai and Oba) uses a static permittivity of 38 to 48 by axis. Of three sites it is on the one that is lowest at a charge of −1, by 0.25 and 0.29 eV in PBEsol. Its other charges were started only there, and on another site its levels may differ. Of the 39 sites that O has, only three were calculated.", "But for a few atoms, the crystal's cell is nearly 2 copies of a smaller one. The smaller cell's bands and phonon branches are folded into this one's zone, so a gap may be direct, or a state or mode lie at Γ, only by that folding.", "Only the nearest neighbours are listed, so longer bonds may be left out.", "The remaining notes are on the crystal's structure and ground state.", "With spin–orbit coupling a gap in r²SCAN is usually too narrow, so it needn't be nearer the real one than the gap without."], "caution": "Some of these results are doubtful; see the notes after them.", "values": {"host_band_gap_eV": 3.42, "stable_charges": [1, 0, -1], "transition_levels": [{"charges": "+1/0", "above_valence_band_eV": 0.42, "below_conduction_band_eV": 3.01}, {"charges": "0/-1", "above_valence_band_eV": 0.92, "below_conduction_band_eV": 2.51}]}, "structure": {"cell": {"a": 8.879, "b": 8.917, "c": 14.404, "alpha": 90.49, "beta": 90.35, "gamma": 109.78}, "sites": [["Bi", "1a", 0, 0, 0], ["Bi", "1a", -0.0093, 0.3274, 0.5182], ["Bi", "1a", 0.0312, 0.6745, 0.6737], ["Bi", "1a", 0.094, 0.6238, 0.9245], ["Bi", "1a", 0.1637, 0.8296, 0.1884], ["Bi", "1a", 0.2048, 0.1954, 0.3286], ["Bi", "1a", 0.2458, 0.0747, 0.5759], ["Bi", "1a", 0.2575, 0.734, 0.435], ["Bi", "1a", 0.2844, 0.4213, 0.7579], ["Bi", "1a", 0.3459, 0.0473, 0.8391], ["Bi", "1a", 0.3502, 0.3806, 0.0089], ["Bi", "1a", 0.4443, 0.594, 0.237], ["Bi", "1a", 0.4908, 0.8289, 0.6709], ["Bi", "1a", 0.4948, 0.4823, 0.5016], ["Bi", "1a", 0.5032, 0.8379, 0.0175], ["Bi", "1a", 0.5411, 0.1866, 0.167], ["Bi", "1a", 0.593, 0.1214, 0.4161], ["Bi", "1a", 0.6543, 0.3284, 0.6891], ["Bi", "1a", 0.7102, 0.6765, 0.8521], ["Bi", "1a", 0.7547, 0.257, 0.9379], ["Bi", "1a", 0.7982, 0.9295, 0.247], ["Bi", "1a", 0.8206, 0.867, 0.5095], ["Bi", "1a", 0.8438, 0.5477, 0.3373], ["Bi", "1a", 0.9154, 0.0828, 0.7451], ["Bi", "1a", 0.9961, 0.3606, 0.1574], ["Ga", "1a", 0.7668, 0.6047, 0.0902], ["O", "1a", 0.0086, 0.1058, 0.2107], ["O", "1a", 0.0166, 0.6088, 0.4567], ["O", "1a", 0.09, 0.3192, 0.0326], ["O", "1a", 0.1558, 1.0021, 0.7067], ["O", "1a", 0.1846, 0.6669, 0.7815], ["O", "1a", 0.1971, 0.1494, 0.9042], ["O", "1a", 0.211, 0.6635, 0.2725], ["O", "1a", 0.2583, 0.7239, 0.5929], ["O", "1a", 0.2652, 0.8326, 0.9738], ["O", "1a", 0.274, 0.3154, 0.5927], ["O", "1a", 0.2945, 0.357, 0.2209], ["O", "1a", 0.3094, 0.035, 0.2794], ["O", "1a", 0.3195, 0.5284, 0.4202], ["O", "1a", 0.3334, 0.5278, 0.9015], ["O", "1a", 0.3853, 0.6059, 0.0924], ["O", "1a", 0.4484, 0.2858, 0.4044], ["O", "1a", 0.4572, 0.2952, 0.7886], ["O", "1a", 0.4773, 0.9274, 0.148], ["O", "1a", 0.4813, 0.0995, 0.604], ["O", "1a", 0.4893, 0.5909, 0.7082], ["O", "1a", 0.52, 0.1123, 0.9623], ["O", "1a", 0.5749, 0.8025, 0.537], ["O", "1a", 0.652, 0.5077, 0.1947], ["O", "1a", 0.6656, 0.5053, 0.9823], ["O", "1a", 0.6897, 0.6434, 0.404], ["O", "1a", 0.688, 0.1842, 0.2799], ["O", "1a", 0.7022, 0.1613, 0.7723], ["O", "1a", 0.7578, 0.3299, 0.4711], ["O", "1a", 0.7689, 0.2241, 0.0926], ["O", "1a", 0.7829, 0.819, 0.0941], ["O", "1a", 0.7695, 0.8501, 0.7222], ["O", "1a", 0.8127, 0.5292, 0.7844], ["O", "1a", 0.8247, 0.0418, 0.919], ["O", "1a", 0.8202, 0.0214, 0.4028], ["O", "1a", 0.8837, 0.0989, 0.5922], ["O", "1a", 0.9582, 0.7959, 0.2854], ["O", "1a", 0.9575, 0.7942, 0.9038], ["O", "1a", 0.9662, 0.4203, 0.6475], ["O", "1a", 0.972, 0.5912, 0.0987]], "relaxed_in": "r²SCAN", "starting_structure": "a calculated one from the Materials Project"}, "ground_state": {"method": "r²SCAN", "program": "our DFT code", "energy_above_hull_meV_per_atom": 3, "magnetic_order": "none"}, "notes_on_the_results": {"notes": ["VASP then ran HSE06 on three of the defect's structures and on the perfect cell, with the atoms held. Those are the states that were stable in r²SCAN or might become so, and the hybrid hasn't tested any other charge. The valence-band top is the perfect cell's highest level, moved by r²SCAN's step from its k-point to the true top, and the gap of 3.4 eV is HSE06's by our DFT code. These values leave out spin–orbit coupling, which narrows the ground state's gap by 0.26 eV.", "As the Fermi level rises through the gap, the defect's charge goes from +1 to 0, then −1. (+1/0) lies 0.42 eV above the valence-band top and 3.01 eV below the conduction-band bottom. (0/−1) lies 0.92 eV above the valence-band top and 2.51 eV below the conduction-band bottom.", "Counting from the valence-band top, the study from r²SCAN's energies, in the same gap, has (+1/0) at 0.50 eV; (0/−1) at 0.97 eV.", "At a charge of −1, it has 3 Bi at 2.13 to 2.55 Å, where O had 2 Bi at 2.09 Å. At a charge of 0, with one unpaired electron and 64% of the atoms' spin on one N, it has 3 Bi at 2.21 to 2.57 Å, where O had 2 Bi at 2.09 Å. At a charge of +1, it has 3 Bi at 2.20 to 2.26 Å and 1 O at 2.65 Å, where O had 2 Bi at 2.09 Å and 1 O at 2.78 Å, and lies 0.4 Å off the site.", "In the study in r²SCAN, the last hole at a charge of +1 is bound hardly more deeply, if at all, than one that traps itself in the perfect crystal, which gains 0.43 eV with its self-interaction avoided. So it may belong or pass to the host, and that charge may not be stable. In such a compound of Bi, HSE06's gap may be too wide as well as too narrow, and the levels' depths err with it.", "The remaining notes are on the crystal's structure and ground state.", "The ground state's band edges weren't searched for again with spin–orbit coupling, so its gap with that may be too wide.", "Without spin–orbit coupling, a wide gap in r²SCAN of an oxide of Bi is typically within about 10% of the measured edge of absorption."], "on_the_method": {"known_error": "Only two deep acceptors' levels were checked, which were 0.06 and 0.13 eV deeper than measured."}}, "run_times": {"this_property": ["Our DFT code, r²SCAN single point (65 atoms, 12 k-points): 31 s on 16 vCPUs (AMD EPYC).", "Our DFT code, HSE06 single point with band energies (65 atoms, 6 k-points, bands at 1 k-point): 9.2 min on 32 vCPUs (AMD EPYC).", "Our DFT code, r²SCAN single point with band energies (65 atoms, 18 k-points, bands at 4 k-points): 32 s on 16 vCPUs (AMD EPYC).", "Our DFT code, r²SCAN DFPT Γ-point phonons, permittivity and Born charges with their ground state (65 atoms, 18 k-points, further k-points of its own for the field's response): 2.3 h on 16 vCPUs (AMD EPYC).", "pydefect, finite-size charge corrections, 12 runs: 2 to 3 s each on 4 vCPUs (AMD EPYC), summing to 32 s.", "Its runs, timed or not, include those on the perfect crystal, and the semilocal search for the defect's structures."]}}